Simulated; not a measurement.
{"material": "amorphous Hf₃₀Sr₂₉Al₂₁Ti₂₀ oxide", "family": "amorphous high-κ oxides", "design": {"base": "Al", "second": "Hf", "second_percent": 30, "third": "Sr", "third_percent": 29, "fourth": "Ti", "fourth_percent": 20, "nitrogen": 0}, "nominal_atomic_percent": {"Al": 8.06, "Hf": 11.52, "O": 61.61, "Sr": 11.13, "Ti": 7.68}, "method": "One cell of this glass, which learned potentials quenched from the melt and DFT then relaxed. One cell's values scatter about the glass's. Springs kept the hot anions from pairing. So fast a quench leaves more disorder than a real glass has, and the composition may really crystallise or unmix. VASP then calculated the cells in r²SCAN+rVV10 at one k-point, without spin. A cell counts as relaxed if no force is over 0.15 eV/Å. A learned potential proposes how the ions follow a strain or a field, and directions in which it slides are pinned. That can leave one cell's modulus a fifth too high. The moduli are Voigt's averages, an upper bound. Neighbours are counted within 1.32 times the cation's usual distance to its three nearest anions, and their means are over the cations. The mean bond length averages each kind of bond's median. The formation energy is from the elements' crystals and molecules, whose runs had their own cutoff and k-meshes, with no correction. The electrons' responses are plain r²SCAN's. The spectrum is of independent electrons on a finer mesh, with the empty bands raised by HSE06's shift. Tauc's line is fitted where α is 30,000 to 200,000 per cm, and no gap is given where it ends well below the cells' lowest transitions. The index is at 633 nm, from ε∞ in a finite field, with that spectrum's dispersion.", "check_against_measurements": {"summary": "Against measurements on dense films and bulk glasses of oxides and oxynitrides, this method's mean error, and its root-mean-square error in a change, were: density 1% low and 5% (45 cases); Young's modulus 18% low and 21% (29 cases); index 1% high and 3% (34 cases); dielectric constant κ 3% low and 37% (76 cases); Tauc gap 13% low and 23% (31 cases, and 1 with no value). Over amorphous materials of all sorts, they were 1% high and 2% for 50 bond lengths, and 1% high and 13% for 53 coordination numbers. No formation energy or thermal conductivity was compared.", "properties": {"density": {"bar": "met", "least_change_taken_as_resolved": "12%"}, "Young's modulus": {"bar": "missed, with an error in a change of 21% (23% among films), against a bar of 11% and 64% for predicting no change", "least_change_taken_as_resolved": "26%"}, "refractive index": {"bar": "missed, with an error in a change of 4.1% among films, against a bar of 3.5% and 19% for predicting no change", "least_change_taken_as_resolved": "7%"}, "dielectric constant κ": {"bar": "missed, with an error in a change of 37% (45% among films), against a bar of 15% and 90% for predicting no change", "least_change_taken_as_resolved": "57%"}, "Tauc gap": {"bar": "missed, with an error in a change of 23%, against a bar of 9% and 39% for predicting no change", "least_change_taken_as_resolved": "26%"}, "mean bond length": {"bar": "missed, with an error in a change of 2.7% among films, against a bar of 2% and 22% for predicting no change", "least_change_taken_as_resolved": "4%"}, "mean coordination number": {"bar": "missed, with an error in a change of 13% (15% among films), against a bar of 10% and 69% for predicting no change", "least_change_taken_as_resolved": "17%"}}}, "atoms_in_the_cell": {"Al": 8, "Hf": 11, "O": 59, "Sr": 11, "Ti": 7}, "density_g_per_cm3": 5.727, "youngs_modulus_gpa": 108.003, "mean_coordination": 5.946, "mean_bond_length_angstrom": 2.188, "formation_energy_ev_per_atom": -3.463, "bulk_modulus_gpa": 97.035, "shear_modulus_gpa": 41.082, "failures": [], "structure_from_the_learned_potential": {"cubic_cell_side_angstrom": 10.888, "positions_angstrom": {"Al": [[4.739, 9.831, 2.753], [8.802, 4.138, 8.157], [2.372, 0.881, 9.466], [5.569, 8.233, 7.137], [10.598, 6.568, 7.55], [6.007, 1.594, 3.013], [0.123, 7.337, 4.928], [9.35, 1.42, 2.999]], "Hf": [[4.893, 0.644, 5.918], [7.636, 2.461, 5.81], [8.407, 6.086, 5.326], [1.798, 10.252, 4.258], [1.998, 10.191, 0.824], [0.749, 7.538, 10.579], [7.086, 0.406, 8.197], [4.253, 3.487, 7.542], [3.236, 5.402, 0.128], [2.91, 7.408, 2.736], [9.988, 8.967, 2.098]], "O": [[6.699, 7.826, 5.785], [5.093, 6.313, 10.609], [4.147, 4.31, 9.404], [5.992, 2.494, 4.698], [1.255, 1.203, 10.795], [1.045, 1.059, 5.115], [6.587, 10.335, 9.953], [5.58, 0.113, 1.55], [5.283, 2.927, 2.138], [1.244, 8.999, 2.56], [9.519, 7.386, 6.389], [3.494, 2.216, 5.972], [9.976, 7.227, 0.861], [5.088, 0.286, 3.929], [7.676, 1.242, 2.414], [3.02, 4.722, 6.316], [4.199, 6.475, 4.413], [3.548, 0.119, 10.446], [8.243, 2.308, 7.814], [0.104, 9.589, 0.327], [9.132, 2.238, 4.568], [6.149, 7.489, 8.591], [8.238, 9.457, 1.104], [10.133, 5.574, 4.578], [5.573, 1.898, 7.554], [0.657, 9.056, 5.353], [5.479, 10.003, 7.371], [6.64, 3.891, 10.38], [2.15, 0.673, 2.441], [10.477, 2.274, 1.909], [3.662, 9.026, 1.505], [8.06, 1.374, 10.625], [10.343, 4.885, 7.638], [1.829, 6.016, 9.68], [2.257, 8.769, 10.129], [5.669, 4.9, 7.403], [5.923, 8.475, 2.921], [1.752, 6.576, 1.251], [9.914, 10.665, 3.237], [10.617, 7.678, 8.861], [1.681, 6.679, 4.182], [1.601, 3.463, 3.181], [2.948, 2.201, 8.53], [8.149, 4.413, 6.317], [9.592, 3.51, 9.745], [2.383, 3.587, 0.603], [8.692, 10.21, 8.089], [3.051, 10.602, 6.044], [1.155, 6.779, 6.56], [3.495, 9.084, 3.952], [3.916, 7.587, 6.844], [9.658, 7.897, 3.783], [3.974, 5.785, 2.035], [7.904, 5.548, 8.879], [0.559, 2.363, 7.336], [7.003, 6.0, 3.863], [7.176, 0.478, 6.053], [1.427, 0.116, 8.214], [8.518, 4.198, 1.514]], "Sr": [[6.348, 5.236, 1.607], [10.165, 0.919, 9.248], [1.072, 3.816, 9.179], [4.714, 8.813, 10.226], [3.885, 3.887, 3.852], [4.75, 2.237, 10.831], [8.35, 8.175, 9.646], [0.25, 3.534, 5.313], [9.094, 9.798, 5.549], [1.959, 8.863, 7.624], [10.601, 5.247, 2.193]], "Ti": [[1.88, 1.299, 6.732], [6.051, 5.548, 9.063], [2.884, 6.424, 5.843], [1.411, 2.331, 1.804], [7.256, 0.015, 0.774], [8.252, 3.25, 0.057], [5.824, 7.326, 4.242]]}}, "structure_relaxed_by_dft": {"cubic_cell_side_angstrom": 10.864, "positions_angstrom": {"Al": [[4.735, 9.794, 2.748], [8.783, 4.138, 8.131], [2.377, 0.868, 9.444], [5.553, 8.235, 7.115], [10.56, 6.544, 7.547], [6.005, 1.577, 2.986], [0.124, 7.323, 4.933], [9.331, 1.419, 2.972]], "Hf": [[4.917, 0.643, 5.92], [7.632, 2.496, 5.786], [8.402, 6.127, 5.269], [1.809, 10.233, 4.258], [1.986, 10.16, 0.826], [0.726, 7.519, 10.569], [7.082, 0.461, 8.233], [4.243, 3.486, 7.524], [3.235, 5.393, 0.128], [2.912, 7.382, 2.732], [9.954, 8.927, 2.122]], "O": [[6.673, 7.843, 5.756], [5.093, 6.308, 10.59], [4.139, 4.309, 9.389], [5.988, 2.48, 4.67], [1.254, 1.179, 10.774], [1.04, 1.05, 5.115], [6.571, 10.232, 9.929], [5.565, 0.106, 1.548], [5.271, 2.914, 2.114], [1.229, 8.98, 2.571], [9.478, 7.378, 6.407], [3.511, 2.211, 5.952], [9.948, 7.184, 0.902], [5.131, 0.254, 3.93], [7.674, 1.276, 2.332], [2.975, 4.703, 6.33], [4.168, 6.433, 4.411], [3.555, 0.118, 10.431], [8.241, 2.347, 7.787], [0.089, 9.547, 0.351], [9.12, 2.228, 4.54], [6.129, 7.477, 8.559], [8.234, 9.442, 1.095], [10.138, 5.573, 4.559], [5.565, 1.902, 7.581], [0.655, 9.039, 5.347], [5.467, 9.997, 7.369], [6.655, 3.924, 10.345], [2.169, 0.667, 2.452], [10.458, 2.257, 1.877], [3.637, 9.008, 1.506], [7.92, 1.359, 10.458], [10.344, 4.854, 7.634], [1.813, 6.002, 9.66], [2.235, 8.758, 10.108], [5.671, 4.88, 7.372], [5.883, 8.405, 2.866], [1.759, 6.564, 1.248], [9.882, 10.641, 3.234], [10.585, 7.664, 8.848], [1.676, 6.685, 4.18], [1.593, 3.436, 3.185], [2.946, 2.196, 8.514], [8.162, 4.439, 6.269], [9.558, 3.517, 9.753], [2.364, 3.577, 0.604], [8.687, 10.225, 8.087], [3.058, 10.578, 6.028], [1.132, 6.764, 6.546], [3.506, 9.051, 3.954], [3.907, 7.571, 6.826], [9.583, 7.88, 3.826], [3.971, 5.751, 2.033], [7.902, 5.568, 8.831], [0.548, 2.331, 7.338], [6.949, 5.973, 3.861], [7.166, 0.513, 6.08], [1.423, 0.11, 8.199], [8.491, 4.167, 1.541]], "Sr": [[6.353, 5.255, 1.603], [10.16, 0.935, 9.203], [1.078, 3.805, 9.16], [4.686, 8.776, 10.199], [3.893, 3.875, 3.85], [4.763, 2.232, 10.779], [8.32, 8.183, 9.599], [0.251, 3.528, 5.324], [9.099, 9.822, 5.576], [1.947, 8.836, 7.617], [10.603, 5.17, 2.183]], "Ti": [[1.896, 1.294, 6.718], [6.055, 5.549, 9.031], [2.862, 6.406, 5.836], [1.426, 2.314, 1.799], [7.22, 10.86, 0.737], [8.222, 3.223, 0.076], [5.783, 7.303, 4.236]]}}, "run_times": ["melt and quench on the learned potential PET-MAD-S 1.6 (with VASP's single points, to correct its pressure), 6 runs (96 to 102 atoms): 7,700 to 10,337 s each on 4 vCPUs (AMD EPYC).", "r²SCAN+rVV10 relaxation in VASP, 6 runs (96 to 102 atoms): 389 to 2,246 s each on 16 vCPUs (AMD EPYC, Intel Xeon).", "r²SCAN response to a field in VASP, 4 runs (99 to 102 atoms): 1,329 to 2,145 s each on 16 vCPUs (AMD EPYC, Intel Xeon).", "r²SCAN+rVV10 force constants in VASP, 4 runs (99 to 102 atoms): 882 to 1,309 s each on 16 vCPUs (AMD EPYC, Intel Xeon).", "r²SCAN+rVV10 elastic constants in VASP, 6 runs (96 to 102 atoms): 1,088 to 1,919 s each on 16 vCPUs (AMD EPYC, Intel Xeon).", "HSE06 levels in VASP, 4 runs (99 to 102 atoms): 270 to 361 s each on 16 vCPUs (AMD EPYC).", "r²SCAN optical spectrum in VASP, 4 runs (99 to 102 atoms): 678 to 1,083 s each on 16 vCPUs (AMD EPYC)."]}